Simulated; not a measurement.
{"formula": "Cu3Sc4Te8", "space_group": "Imm2", "property": "relaxed structure and formation energy", "method": {"name": "r²SCAN+rVV10", "program": "dft"}, "notes": ["A learned potential took the relaxation's first steps, and DFT finished it. No distortion of lower symmetry was looked for, except any that an order of spins or orbitals brings, so the crystal may be unstable against one.", "The values with spin–orbit coupling rest on a further run, with no atom moved. All the others leave it out.", "The hull is built from a list of measured and predicted phases of these elements, in the same method. Most of those were relaxed by a learned potential and then loosely by DFT, which in a few left the potential's cell as it was.", "In our tests the cohesive energies of 22 transition metals missed by 0.4 eV per atom on average, and a compound carries its elements' errors in proportion.", "The states at the Fermi level are averaged over about 0.1 eV.", "A label such as Cu1 counts that element's sites, in the structure's order.", "The formation energy is relative to fcc Cu, hcp Sc (ferromagnetic in r²SCAN+rVV10, unlike the real metal; the moments lower that metal by about 40 meV per Sc atom) and trigonal Te.", "Our list of phases has no other structure of this formula, so none was compared."], "values": {"formation_energy_eV_per_atom": -0.976, "energy_above_hull_meV_per_atom": 9, "cohesive_energy_eV_per_atom": 4.26, "band_gap_eV": 0.0, "states_at_fermi_level_per_eV_per_atom": 0.24, "unenhanced_sommerfeld_coefficient_mJ_per_K2_per_mol_of_atoms": 0.56, "density_g_per_cm3": 5.7, "volume_Å3_per_atom": 27.0, "magnetic_order": "none", "formation_energy_with_spin_orbit_eV_per_atom": -0.973, "band_gap_with_spin_orbit_eV": 0.0, "states_at_fermi_level_with_spin_orbit_per_eV_per_atom": 0.2, "dimensions_of_bonding": 3, "is_polar": true, "nearest_neighbours_Å": {"Cu–Te": 2.56, "Cu–Sc": 2.82, "Sc–Te": 2.87}, "neighbours": {"Cu1": "4 Te (2 at 2.57 and 2 at 2.63 Å), 1 Cu at 2.59 Å and 2 Sc at 2.82 Å [CuTe₄ tetrahedron, angles 101 to 121°]", "Cu2": "4 Te (2 at 2.57 and 2 at 2.59 Å) and 1 Cu at 2.59 Å [CuTe₄ tetrahedron, angles 107 to 119°]", "Cu3": "4 Te at 2.56 Å [CuTe₄ tetrahedron, angles 108 to 114°]", "Sc1": "6 Te at 2.87 to 2.95 Å [ScTe₆ octahedron, angles 83 to 93°]", "Sc2": "1 Cu at 2.82 Å and 6 Te at 2.87 to 3.03 Å [ScTe₆ octahedron, angles 85 to 93°]", "Te1": "2 Cu at 2.56 and 2.63 Å (107° apart) and 3 Sc (1 at 2.95 and 2 at 2.99 Å)", "Te2 and Te3": "1 Cu at 2.56 to 2.57 Å and 3 Sc at 2.87 to 2.88 Å", "Te4": "2 Cu at 2.57 and 2.59 Å (60° apart) and 3 Sc (2 at 2.94 and 1 at 3.03 Å)"}, "shortest_distances_of_other_pairs_Å": {"Sc–Sc": 3.96}, "lowest_mixture_of_other_formulas": [{"formula": "Sc2Te3", "space_group": "Fddd", "share_of_atoms": 0.667, "formation_energy_eV_per_atom": -1.442, "structure_is_from": "the Materials Project"}, {"formula": "Cu7Te4", "space_group": "P-3m1", "share_of_atoms": 0.183, "formation_energy_eV_per_atom": -0.071, "structure_is_from": "OQMD"}, {"formula": "Cu5Te4", "space_group": "Pmm2", "share_of_atoms": 0.15, "formation_energy_eV_per_atom": -0.076, "structure_is_from": "our own calculations"}], "energy_above_that_mixture_meV_per_atom": 9}, "structure": {"cell": {"a": 8.338, "b": 8.377, "c": 11.595}, "sites": [["Cu", "2a", 0, 0, 0], ["Cu", "2a", 0, 0, 0.2233], ["Cu", "2b", 0, 0.5, 0.4747], ["Sc", "4c", 0.2373, 0, 0.6005], ["Sc", "4d", 0, 0.2629, 0.8482], ["Te", "4c", 0.2424, 0, 0.8552], ["Te", "4c", 0.2507, 0, 0.3521], ["Te", "4d", 0, 0.249, 0.6008], ["Te", "4d", 0, 0.2666, 0.1096]], "relaxed_in": "r²SCAN+rVV10", "before_relaxation": {"source": "a guess, made by putting other elements into another crystal's structure, and relaxing or resizing it with learned potentials", "space_group": "Imm2", "cell": {"a": 8.368, "b": 8.402, "c": 11.695}, "sites": [["Cu", "2a", 0, 0, 0], ["Cu", "2a", 0, 0, 0.2212], ["Cu", "2b", 0, 0.5, 0.4733], ["Sc", "4c", 0.2358, 0, 0.6], ["Sc", "4d", 0, 0.2627, 0.8475], ["Te", "4c", 0.2407, 0, 0.854], ["Te", "4c", 0.2507, 0, 0.3522], ["Te", "4d", 0, 0.2484, 0.6007], ["Te", "4d", 0, 0.2679, 0.107]]}}, "notes_on_the_results": {"notes": ["Through its 4 Te, Cu1 shares faces with 2 Sc, an edge with 1 Cu, and corners with 2 Cu (Cu–Te–Cu 107°) and 6 Sc. Through its 4 Te, Cu2 shares an edge with 1 Cu, and corners with 12 Sc. Through its 4 Te, Cu3 shares corners with 2 Cu (Cu–Te–Cu 107°) and 12 Sc. Through its 6 Te, Sc1 shares edges with 6 Sc, and corners with 9 Cu. Through its 6 Te, Sc2 shares a face with 1 Cu, edges with 6 Sc, and corners with 6 Cu.", "The relaxed crystal is itself among the listed phases, one built by analogy with a form of Cu₃Cr₄Te₈.", "No lower state came from starting with parallel spins."], "on_the_method": {"known_error": "On compounds with a large volume per atom in our tests, it missed measured formation enthalpies by 0.06 eV per atom and volumes by 1.7% on average. Its competing phases and elements may have used any of our builds. Put on one zero, their energies agreed within 0.13 meV per atom in nine of ten, but about one magnetic run in fifty ended in another state."}}, "run_times": {"relaxation_and_ground_state": ["The learned potential PET-MAD, first guess at the structure, which DFT may not use (15 atoms): 10 s on 4 vCPUs (Intel Xeon).", "r²SCAN+rVV10 single point, 2 runs (15 atoms): 22 s (72 k-points, light settings) and 41 s (3×3×3 k-mesh, spin-polarised) on 4 vCPUs (AMD EPYC).", "r²SCAN+rVV10 single point, 3 runs (15 atoms): from 11 s (72 k-points, spin-polarised, light settings) to 19 s (6×6×6 k-mesh) on 16 vCPUs (AMD EPYC), summing to 45 s.", "r²SCAN+rVV10 relaxation (15 atoms, 5×5×5 k-mesh, 5 steps): 25 s on 16 vCPUs (AMD EPYC).", "r²SCAN+rVV10 single point with band energies (15 atoms, 5×5×5 k-mesh, bands at 95 k-points): 23 s on 16 vCPUs (AMD EPYC).", "r²SCAN+rVV10 single point with density of states (15 atoms, 48 k-points, 384-point k-mesh for the density of states): 22 s on 16 vCPUs (AMD EPYC).", "r²SCAN+rVV10+SOC single point with density of states (15 atoms, 48 k-points, 384-point k-mesh for the density of states): 87 s on 16 vCPUs (Intel Xeon).", "Together these used 59 vCPU-minutes."]}}